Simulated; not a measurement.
{"formula": "K3Y3ZrS8", "space_group": "R-3m", "property": "effective masses", "method": {"name": "r²SCAN+rVV10 without spin–orbit coupling or phonons, as the bare bands' conductivity masses, averaged over each edge's carriers at 300 K", "program": "The DFT code and BoltzTraP2 26.3.1", "known_error": "In our tests against HSE06 with spin–orbit coupling, r²SCAN's mean masses were 8% off for the electrons of 12 semiconductors and 13% off for the holes of nine, which were mostly too light."}, "notes": ["A carrier's mass is the harmonic mean over directions.", "The distance to the next band is the least at one k-point, among the states within 0.1 eV of the edge.", "Spin–orbit coupling splits a degenerate valence top, and can make the holes' density-of-states mass lighter.", "The remaining notes are on the crystal's structure and ground state.", "The gap in r²SCAN+rVV10 is typically 20 to 30% too narrow, by our tests."], "values": {"electron_mass_mₑ": 0.79, "electron_masses_by_direction_mₑ": {"in the ab plane": 0.63, "along c": 1.6}, "electron_density_of_states_mass_mₑ": 0.79, "effective_density_of_conduction_states_at_300_K_per_cm3": 1.8e+19, "conduction_bottom_at": "Γ", "distance_to_the_next_conduction_band_eV": 0.16, "hole_mass_mₑ": 0.89, "hole_masses_by_direction_mₑ": {"in the ab plane": 0.62, "along c": 9.2}, "hole_density_of_states_mass_mₑ": 2.0, "effective_density_of_valence_states_at_300_K_per_cm3": 7.3e+19, "valence_top_at": "Γ", "distance_to_the_next_valence_band_eV": 0.0}, "structure": {"cell": {"a": 7.884, "c": 22.132}, "sites": [["K", "9d", 0.5, 0, 0.5], ["Y", "9e", 0.5, 0, 0], ["Zr", "3a", 0, 0, 0], ["S", "6c", 0, 0, 0.2655], ["S", "18h", 0.1585, 0.8415, 0.0653]], "relaxed_in": "r²SCAN+rVV10", "starting_structure": "a calculated one from the Alexandria database"}, "ground_state": {"method": "r²SCAN+rVV10", "program": "dft", "energy_above_hull_meV_per_atom": 0, "magnetic_order": "none"}, "notes_on_the_results": {"notes": ["Two bands meet at the valence top, to within 5 meV."]}, "run_times": {"this_property": ["r²SCAN+rVV10 single point with band energies, 5 runs (15 atoms, 25 k-points): from 6 s (bands at 24 k-points) to 22 s (bands at 320 k-points) on 16 vCPUs, summing to 79 s.", "r²SCAN+rVV10 single point with band energies (15 atoms, 25 k-points, bands at 12 k-points): 8 s on 4 vCPUs (AMD EPYC).", "BoltzTraP2, band interpolation and Boltzmann transport (15 atoms, 6 bands, 217 irreducible k-points): 11 s on 4 vCPUs (AMD EPYC).", "Together these used 22 vCPU-minutes."]}}